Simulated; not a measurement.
{"formula": "CdSe", "space_group": "R3m", "property": "lattice thermal conductivity", "of": {"temperature_K": 600}, "method": {"name": "the phonons' Boltzmann equation with three-phonon, four-phonon and isotope scattering, and wave-like tunnelling between branches, on forces from r²SCAN+rVV10", "program": "The DFT code, phono3py 4.13 and FourPhonon 1.3, with our own scripts for the force constants", "known_error": "In our tests near 300 K, some in PBEsol, crystals that were too anharmonic for this method or had imaginary modes came out at 0.3 to 4 times the measured value."}, "notes": ["An element's sites are numbered in the order in which the structure lists them.", "Wavevectors q are in the reciprocal axes of the conventional cell."], "caution": "Some of these results are doubtful; see the notes after them.", "structure": {"cell": {"a": 4.315, "c": 31.698}, "sites": [["Cd", "3a", 0, 0, 0], ["Cd", "3a", 0, 0, 0.2222], ["Cd", "3a", 0, 0, 0.4445], ["Se", "3a", 0, 0, 0.0835], ["Se", "3a", 0, 0, 0.3056], ["Se", "3a", 0, 0, 0.5279]], "relaxed_in": "r²SCAN+rVV10", "starting_structure": "a calculated one from the Alexandria database"}, "values": {"conductivity_W_per_m_K": null}, "ground_state": {"method": "r²SCAN+rVV10", "program": "dft", "energy_above_hull_meV_per_atom": 0, "magnetic_order": "none"}, "notes_on_the_results": {"notes": ["The conductivity isn't settled, since in displacements as large as thermal motion's at 600 K the cubic forces are 35.2% of the harmonic ones, and we trust force constants of the lattice at rest only up to 30%. Its phonons' widths are on average 6.8% of their frequencies. The fitted force constants give no imaginary phonon.", "The solution itself came to 1.93 W/(m K), as a mean over directions. That and the figures below may be far off, and count as no values. In our tests, crystals that were too anharmonic mostly came out at 0.4 to 0.9 times their measured conductivities, but CuI at 4 times. The force constants were fitted to the forces in 186 randomly displaced supercells, with Born charges found by perturbation theory with r²SCAN.", "By direction, the solution came to 1.86 W/(m K) in the plane of a and b, and 2.07 along c.", "The heat capacity is 1.44 MJ/(m³ K). In displacements as large as classical thermal motion's, the cubic forces are 35% of the harmonic ones. The strongest bonds set that figure, which says little of a loosely held atom. Over all the modes, most of which carry little heat, the phonons' widths are on average 6.8% of their frequencies, and would be 3.8% without four-phonon scattering. Four-phonon collisions make 53% of the scattering of those that carry the heat.", "Half of the heat is carried by phonons below 29 cm⁻¹, and nine tenths below 87, in a spectrum that reaches 206 and whose widest gap runs from 136 to 166. Half is carried by free paths of over 31 nm, in modes that hold 1.3% of the heat capacity. Half is carried by phonons that are faster than 1.6 km/s, and half by those that live longer than 17 ps. These medians follow whichever modes still carry the heat, so more scattering can raise them.", "By frequency, in steps of 20 cm⁻¹ from zero, the shares of the heat are 28, 38, 17, 5, 3 and 7%, with 1% above 120. By branch, counted from the lowest at each wavevector, the first 6 carry 21, 25, 14, 3, 7 and 3%, and the other 12 together 26%.", "These are the 8 modes with the largest shares of the heat on this mesh of 2,025 wavevectors, each with its number of equivalent wavevectors, its frequency, speed and lifetime, and their joint share: branch 3 at q = (0, 0, 1/3), ×2, 14 cm⁻¹, 3.9 km/s, 130 ps, 3.1%; branch 3 at q = (1/15, 0, 0), ×6, 22 cm⁻¹, 3.6 km/s, 25 ps, 2.8%; branch 2 at q = (1/15, 0, 0), ×6, 9 cm⁻¹, 1.5 km/s, 140 ps, 2.5%; branch 1 at q = (1/15, 0, 0), ×6, 9 cm⁻¹, 1.5 km/s, 96 ps, 1.9%; branch 2 at q = (1/15, 0, 1/3), ×6, 10 cm⁻¹, 1.9 km/s, 80 ps, 1.9%; branch 2 at q = (0, 1/15, 1/3), ×6, 11 cm⁻¹, 1.6 km/s, 110 ps, 1.8%; branch 3 at q = (0, 1/15, 1/3), ×6, 24 cm⁻¹, 3.5 km/s, 21 ps, 1.7%; branch 3 at q = (1/15, 0, 1/3), ×6, 26 cm⁻¹, 3.7 km/s, 18 ps, 1.6%. The modes nearest Γ also stand for the longer waves that the mesh misses, so their shares, and those of the lowest frequencies, depend on the mesh. The four-phonon rates are sampled at random, so the lifetime and share of a mode that is scattered mostly that way can be far off.", "It would be 1% higher with one isotope of each element, and the same by relaxation times, which treat every collision as resisting the flow. Tunnelling between modes gives 7% of it, or 0.14 W/(m K), which is left out of the shares of the heat above. Our own correction for the longest sound waves, which phono3py's mesh samples poorly, gives 8% of the conductivity. In grains of 100 nm, whose walls scatter every phonon, it is 1.39 W/(m K), or 72% as much. That includes 0.13 W/(m K) of tunnelling, which was calculated again with the walls' scattering added to the modes' widths. Of the heat in those grains, tunnelling aside, half is carried below 37 cm⁻¹ and nine tenths below 102, and the lowest three branches carry 51%. Tunnelling isn't calculated again for the mean value with one isotope of each element, but is held at 0.14 W/(m K). No value is given without four-phonon scattering, since it came out over three times as high or unphysical, as can happen where a mode has almost no three-phonon decay on the mesh.", "By the fitted force constants, the lowest optical mode at Γ is 30 cm⁻¹, moving the atoms mostly perpendicular to c, with 64% of its kinetic energy on Cd (41% on Cd1 and 20% on Cd3) and 36% on Se (23% on Se2 and 11% on Se1); and the lowest mode of the waves that double the cell, at q = (0, 0, 3/2), is 20 cm⁻¹, moving the atoms mostly perpendicular to c, with 61% of its kinetic energy on Cd (40% on Cd1 and 19% on Cd3) and 39% on Se (25% on Se2 and 13% on Se1). Under 40 cm⁻¹ the fit can be off by tens of cm⁻¹, and can hide a weak instability. A mode can be low because its atoms are heavy, so these shares needn't show which atom is held most loosely.", "At 600 K its phonons are strongly damped. Heat then also shifts their frequencies, which is left out, and can change the value by a third or more.", "A separate calculation of its harmonic spectrum, by frozen waves, found no imaginary mode at its own wavevectors.", "The remaining notes are on the crystal's structure and ground state.", "At its size, the gap in r²SCAN+rVV10 is typically 20 to 40% too narrow, by our tests, and can be under half the real one."]}, "run_times": {"this_property": ["Drawing of randomly displaced supercells: 1 s on 4 vCPUs (AMD EPYC).", "r²SCAN+rVV10 single point, 136 runs: from 10 s (30 atoms, 8 k-points) to 42 s (30 atoms, 36 k-points) on 16 vCPUs, summing to 34 min.", "r²SCAN+rVV10 single point, 54 runs: from 14 s (18 atoms, 16 k-points) to 31 s (18 atoms, 18 k-points) on 4 vCPUs (AMD EPYC), summing to 22 min.", "r²SCAN DFPT permittivity and Born charges with their ground state (6 atoms, 147 k-points, 784-point k-mesh for the density and further k-points of its own for the field's response): 79 s on 16 vCPUs (AMD EPYC).", "phono3py and FourPhonon, phonon Boltzmann transport with three-phonon scattering and randomly sampled four-phonon processes, after a fit of force constants to given forces (6 atoms, 2,025 three-phonon q-points): 3.1 min on 16 vCPUs (Intel Xeon).", "Together these used 12 vCPU-hours."]}}